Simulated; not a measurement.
{"formula": "Pd2HfAl", "space_group": "Fm-3m", "property": "relaxed structure and ground state", "method": {"name": "rVV10", "program": "VASP 6.6.1", "in_general": "The crystal is relaxed with density functional theory in VASP, a plane-wave PAW code, using rVV10, a nonlocal van der Waals functional, with spin. DFT starts from a learned potential's guess (PET-MAD or PET-OMat) where that lies near the starting structure, and from the starting structure too where the guess goes far. A few collinear magnetic orders are tried wherever a moment survives, and the relaxation keeps the starting symmetry unless such an order lowers it. All this is at 0 K, for perfectly ordered crystals, without zero-point energy, spin–orbit coupling or a Hubbard U. VASP gives the energies, forces and stresses, and our own optimiser moves the atoms and the cell, with the stress corrected for the finite cutoff."}, "structure": {"cell": {"a": 6.463}, "sites": [["Pd", "8c", 0.25, 0.25, 0.25], ["Hf", "4a", 0, 0, 0], ["Al", "4b", 0.5, 0.5, 0.5]], "relaxed_in": "rVV10", "starting_structure": "a calculated one from the Materials Project", "before_relaxation": {"space_group": "Fm-3m", "cell": {"a": 6.379}, "sites": [["Pd", "8c", 0.25, 0.25, 0.25], ["Hf", "4a", 0, 0, 0], ["Al", "4b", 0.5, 0.5, 0.5]]}}, "values": {"volume_Å3_per_atom": 16.87, "density_g_per_cm3": 10.29, "formation_energy_eV_per_atom": -0.778, "band_gap_eV": 0.0, "magnetic_order": "none"}, "notes_on_the_results": {"notes": ["Relaxed Pd₂HfAl: space group Fm-3m, 4 atoms in the primitive cell, 16.87 Å³ per atom, 10.29 g/cm³", "Neighbours: Pd has 4 Hf at 2.80 Å, 4 Al at 2.80 Å and 6 Pd at 3.23 Å. Hf has 8 Pd at 2.80 Å and 6 Al at 3.23 Å. Al has 8 Pd at 2.80 Å and 6 Hf at 3.23 Å.", "Formation energy: −0.778 eV per atom, from fcc Pd (space group Fm-3m, ferromagnetic in rVV10, unlike the real metal), hcp Hf (space group P6_3/mmc) and fcc Al (space group Fm-3m).", "Magnetism: no moments. No lower state came from starting with parallel spins.", "Band gap (rVV10): none, so it is a metal. The density of states at the Fermi level, averaged over about 0.1 eV, is 0.60 per eV per atom."]}, "run_times": {"this_calculation": ["VASP, rVV10 single point, 3 runs (4 atoms, light settings): from 23 s (7×7×7 k-mesh) to 45 s (7×7×7 k-mesh, spin-polarised) on 16 vCPUs (Intel Xeon), summing to 92 s.", "The learned potential PET-OMat, finite-difference Hessian to precondition DFT's relaxation, 2 runs (4 atoms): 7 s each on 4 vCPUs (Intel Xeon).", "VASP, rVV10 relaxation, 2 runs (4 atoms, 3 steps): 65 s (7×7×7 k-mesh) and 1.8 min (12×12×12 k-mesh) on 16 vCPUs (Intel Xeon).", "VASP, rVV10 single point with band energies (4 atoms, 9×9×9 k-mesh, bands at 72 k-points): 40 s on 16 vCPUs (Intel Xeon).", "Together these used 82 vCPU-minutes."]}}